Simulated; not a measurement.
{"property": "adsorption energy", "adsorbate": "SiH4", "adsorbate_name": "silane", "adsorbate_formula": "H4Si", "surface": "bare β-Mo₂N(001)", "series": ["Adsorption of the hydrides of Si, P, S and Cl on bare β-Mo₂N(001), changing the element", "Adsorption of the chlorosilanes on bare β-Mo₂N(001), changing the number of Cl", "Adsorption of SiH4 on the bare (100) faces of cubic nitrides and carbides, changing the compound"], "definition": "The energy of the slab with one adsorbate, less those of the relaxed clean slab and the free adsorbate, so that a negative one means binding. It has no zero-point, thermal or spin–orbit term.", "method": "Plane-wave PAW DFT, with a dipole correction and Gaussian smearing of 0.2 eV, extrapolated to none. r²SCAN+rVV10 relaxed the slabs at a cutoff of 570 eV with a shifted 2×2 mesh, and their energies are single points with a Γ-centred 3×3 mesh. rev-vdW-DF2, vdW-DF2 and RPBE each relaxed the lowest structure and its references again, with no search of its own (so a looser form may be lower in it) and with the slab scaled to its own lattice, at 510 eV (570 for vdW-DF2). The free adsorbate is in a box, at Γ with 0.01 eV of smearing. The DFT code's cutoffs are the middle of a smooth edge, and its single points have its search for lower electronic states. The slab's runs have no spin, though r²SCAN+rVV10 would lower the clean one's free energy at this smearing by 0.04 eV by making it magnetic, which is probably an artefact.", "slab": "The slab was cut from the bulk crystal, with 4 atomic layers. The lowest 2 are held at the bulk's places. The best arrangements from annealing with the learned potential PET-MAD-S were at most 0.01 eV lower in DFT. Its cell has 64 Mo and 32 N, and one adsorbate on one side, which is 0.69 per nm².", "search": "The learned potential PET-MAD with D3 and another learned potential proposed poses from 208 starts and 48 further moves. DFT took a few steps in 11 trials, and went on to relax 4. The search was for the whole molecule, and didn't look for its reactions, whose products may lie much lower. Starts were put in contact, so a barrier may lie between the gas and a structure here.", "known_errors": "Against 5 measured energies of small molecules on RuO₂, IrO₂ and TiN, r²SCAN+rVV10 failed our check. It missed them by 0.47 eV on average (41% of their mean), mostly binding too strongly. The other methods' errors in the energies were 31% in rev-vdW-DF2, 17% in vdW-DF2 and 36% in RPBE. None of those adsorbates had Si. Against the RPA on its own structures, on Cu, Ru, Mo and TiN, r²SCAN+rVV10 bound molecules more strongly by 0.42 eV on average (44%, in 38 cases), and atoms and radicals by 0.45 eV (12%, in 17). rev-vdW-DF2 did so by 21% and 13%. In 70 random cases, two searches that were at least as thorough as this one differed by over 0.05 eV in five (by up to 1.2 eV, or about 50%), and in a sixth only one of them found a minimum with the molecule whole. So a lower structure is missed in a few per cent or more. In 25 cases, 1.3 to 2 times the area moved the energy by 0.02 eV on average (1%), and 0.19 at most. On ten metallic faces two more held layers moved CO's and O's energies by 0.06 eV on average (2%), and by 0.13 at most.", "notes": ["The energies here count from a higher, metastable form."], "adsorption_energy_eV": {"r²SCAN+rVV10": -1.21, "rev-vdW-DF2": -0.97, "vdW-DF2": -0.17, "RPBE": -0.24}, "agreement": "The 4 functionals agree on the sign. They span 1.04 eV, or 86% of r²SCAN+rVV10's value.", "lower_product_from_another_start": {"about": "So in r²SCAN+rVV10 the whole adsorbate is at best metastable. The barrier to this wasn't calculated and may be high, and other products may lie lower.", "binding": "It is split into SiH (bonded to the surface's Mo) and 3 × H (bonded to the surface's Mo). Within the adsorbate 3 Si–H bonds opened.", "energy_from_the_same_zero_eV": {"r²SCAN+rVV10": -3.1, "rev-vdW-DF2": -2.77, "vdW-DF2": -1.6, "RPBE": -2.07}}, "in_r²SCAN+rVV10": {"geometry": {"about": "A bond here is a distance within 0.4 Å of the sum of two covalent radii, or 0.3 Å with H.", "binding": "Its Si is bonded to 1 Mo and 1 N of the surface; 3 of its H are each bonded to 1 Mo of the surface.", "bonds_to_the_surface": {"adsorbate Si (which had bonds to 4 H) to surface N (which had bonds to 5 Mo)": {"ang": [1.75], "bond_index_ICOBI": [0.74]}, "adsorbate Si (which had bonds to 4 H) to surface Mo (which had 3 N among its neighbours)": {"ang": [2.66], "bond_index_ICOBI": [0.17]}, "adsorbate H (which had bonds to 1 Si) to surface Mo (which had 2 N among its neighbours)": {"ang": [1.89, 1.89], "bond_index_ICOBI": [0.31, 0.31]}, "adsorbate H (which had bonds to 1 Si) to surface Mo (which had 3 N among its neighbours)": {"ang": [2.02], "bond_index_ICOBI": [0.16]}}, "height_of_its_lowest_Si_over_the_outermost_Mo_and_N_ang": 1.71, "its_most_changed_bonds_free_and_adsorbed_ang": {"Si–H": [[1.481, 1.721], [1.481, 1.72], [1.481, 1.561], [1.481, 1.481]]}, "largest_move_in_the_slab_but_for_H_ang": {"Mo": 0.2}, "shortest_distance_to_its_periodic_images_ang": 9.58}, "parts_of_the_energy_eV": {"straining_the_slab": 0.32, "straining_the_adsorbate": 2.33, "joining_the_two_in_those_shapes": -3.86}, "rVV10's_term_within_the_whole_eV": -0.29, "bader_charges_e": {"net_on_the_adsorbate's_atoms": 0.22, "at_its_closest_bonds_before_and_after": {"surface N (which had bonds to 5 Mo)": [-1.52, -1.94], "adsorbate Si (which had bonds to 4 H)": [2.77, 2.8], "surface Mo (which had 2 N among its neighbours)": [0.62, 0.72], "adsorbate H (which had bonds to 1 Si)": [-0.69, -0.62]}}, "dipole_of_the_free_adsorbate_debye": 0.0, "work_function_clean_and_covered_eV": [3.79, 3.73], "d_band_centre_of_the_clean_site_from_the_fermi_level_eV": {"Mo": -0.35}, "vibrations": {"about": "Harmonic and unscaled. The slab is fixed but for atoms bonded to the adsorbate (unless 6.5 or more times as heavy as their partner), so some modes are partly the slab's. The zero-point change is with all of it fixed. The adsorbed list has only modes with over 12% of their kinetic energy on the adsorbate, so it may lack the Si–N stretching against the surface, in which mostly the slab's lighter atom moves. Modes against the surface are rough, and those under 100 cm⁻¹ aren't listed.", "free_per_cm": [2243, 2243, 2242, 2233, 977, 977, 908, 907, 907], "adsorbed_per_cm": [2195, 1744, 1447, 1427, 1255, 1249, 1161, 777, 730, 672, 541, 503, 470, 430, 329, 292, 205, 158], "change_of_zero_point_energy_on_adsorption_eV": 0.03}, "structure": {"about": "In Å, from the slab's nearest atom, with z along the outward normal.", "cell_ang": [[12.014, 0.0, 0.0], [0.0, 12.014, 0.0], [0.0, 0.0, 23.0]], "adsorbate": ["Si 0.32 0.32 1.69", "H -0.13 -0.13 3.03", "H 1.42 1.42 1.84", "H -1.02 1.39 1.63", "H 1.39 -1.03 1.63"], "nearest_atoms_of_the_slab": ["N 0.00 0.00 0.00", "Mo -1.42 1.59 -0.21", "Mo 1.59 -1.42 -0.21", "Mo 1.67 1.67 -0.15", "N 3.13 3.13 0.13", "N 3.09 -2.97 0.12", "N -2.97 3.09 0.12", "Mo -1.58 -1.58 -0.17", "Mo 4.55 -1.43 -0.17", "Mo -1.43 4.55 -0.17", "Mo 0.05 0.05 -2.08", "Mo 4.61 1.56 -0.27", "Mo 1.56 4.61 -0.28", "Mo 1.54 -4.43 -0.17", "Mo -4.43 1.54 -0.17"]}}, "as_the_other_functionals_relaxed_it": {"rev-vdW-DF2": {"lattice_longer_by_percent": 0.3, "bond_from_its_Si_to_N_ang": 1.76}, "vdW-DF2": {"lattice_longer_by_percent": 2.9, "bond_from_its_Si_to_N_ang": 1.76}, "RPBE": {"lattice_longer_by_percent": 1.0, "bond_from_its_Si_to_N_ang": 1.77}}, "orbital_levels_from_the_vacuum_eV": {"about": "An empty level within 1.2 eV of the vacuum is left out.", "r²SCAN+rVV10": {"free_adsorbate": {"highest_filled": -8.83}}}, "runs_below": "They are those on the slab with its adsorbate, and any that ran out of memory. The references' had like inputs, and are left out with their warnings. The first steps were stopped after six on purpose, which the DFT code can call a failure.", "run_times": ["relaxations with a learned potential, and not DFT (101 atoms): 6 s on one shared H100.", "search for poses with the learned potential PET-MAD-S 1.6.0 and D3 (101 atoms): 797 s on 16 vCPUs (Intel Xeon).", "r²SCAN+rVV10 first steps from several poses in the DFT code, 4 runs (101 atoms): 280 to 1,431 s each on 8 vCPUs (AMD EPYC, Intel Xeon).", "r²SCAN+rVV10 relaxation, 3 runs (101 atoms): 176 to 646 s each on 8 vCPUs (AMD EPYC).", "r²SCAN+rVV10 forces at displaced structures, for vibrations, in the DFT code (101 atoms): 4,202 s on 8 vCPUs (AMD EPYC).", "r²SCAN+rVV10 single point, 3 runs (101 atoms): 327 to 540 s each on 16 vCPUs (AMD EPYC).", "rev-vdW-DF2 relaxation, 2 runs (101 atoms): 245 to 262 s each on 8 vCPUs (AMD EPYC).", "rev-vdW-DF2 single point, 2 runs (101 atoms): 71 to 108 s each on 16 vCPUs (AMD EPYC).", "vdW-DF2 relaxation, 2 runs (101 atoms): 231 to 321 s each on 8 vCPUs (AMD EPYC, Intel Xeon).", "vdW-DF2 single point, 2 runs (101 atoms): 114 to 155 s each on 16 vCPUs (AMD EPYC).", "RPBE relaxation, 2 runs (101 atoms): 196 to 251 s each on 8 vCPUs (AMD EPYC).", "RPBE single point, 2 runs (101 atoms): 72 to 113 s each on 16 vCPUs (AMD EPYC)."]}